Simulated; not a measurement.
{"series": "Core levels after adsorption of the compounds M(NMe2)4 on bare Ru(0001)", "what_changes": "the central atom M", "about": "These values are gathered from the members' own records, and the series may have further members that aren't given here. A pair of members is compared in the methods that have both. The methods disagree on it if two put it in opposite orders, each by more than any stated margin, and it's otherwise too close to tell if one is within that margin. Signs are counted likewise. A percentage is null where the mean size is within the margin. Agreement between methods doesn't show that they're right.", "quantities": [{"quantity": "shift of the named atom's line from the free molecule's, in eV", "methods_and_checks": ["Plane-wave PAW DFT in VASP 6.6.1, as the difference of total energies with and without a core hole, corrected on a surface for the hole's periodic images. Each functional takes the same structure, which r²SCAN+rVV10 in our DFT code relaxed, mostly from a learned potential's proposal. Each element's binding energies are tied to one measured line, so the functionals' agreement on their size shows little, and it's their changes between members that test them. The runs have a frozen core, and on our test molecules r²SCAN's 2p shifts of Al, Si, P and S were on average 6 to 7% larger than all-electron PySCF's, by up to 0.6 eV, and some metals' were off by as large a share or more. A small shift whose initial- and final-state parts nearly cancel can be off by a larger one. A member with unlike atoms of an element gives the sort that its note names. Unless the quantity names an element, that atom can be of another element from one member to the next, as the one that binds comes first. Outside metals each face has its own zero, its vacuum level, so a change of binding energy between faces includes that of their potentials, and spectra wouldn't show it as it stands. Members can differ in their site and coverage, and their own records have the known errors."], "members": [{"member": "Ti(NMe2)4", "note": "2p3/2 of Ti in Ti(NMe2)4, bonded to 4 N, and to Ru of the surface; counted from free Ti(NMe2)4's Ti bonded to 4 N; its own record has a doubt; its sort is unchecked against measurements. The runs have no spin, and for such a Ti cases with and without spin compare poorly.", "RPBE": -0.6, "PBEsol": -0.26}, {"member": "Zr(NMe2)4", "note": "3d5/2 of Zr in Zr(NMe2)4, bonded to 4 N, and to Ru of the surface; counted from free Zr(NMe2)4's Zr bonded to 4 N; its sort is unchecked against measurements", "r²SCAN": -0.26, "RPBE": -0.38, "PBEsol": -0.08}, {"member": "Mo(NMe2)4", "note": "3d5/2 of Mo in Mo(NMe2)4, bonded to 4 N, and to 3 Ru of the surface; counted from free Mo(NMe2)4's Mo bonded to 4 N; its sort is unchecked against measurements", "r²SCAN": 0.37, "RPBE": 0.26, "PBEsol": 0.6}, {"member": "Sn(NMe2)4", "note": "3d5/2 of Sn in Sn(NMe2)4, bonded to 4 N, and to 2 Ru of the surface; counted from free Sn(NMe2)4's Sn bonded to 4 N; its own record has a doubt; its sort is unchecked against measurements", "r²SCAN": -1.26, "RPBE": -1.34, "PBEsol": -1.09}, {"member": "Hf(NMe2)4", "note": "4f7/2 of Hf in Hf(NMe2)4, bonded to 4 N, and to Ru of the surface; counted from free Hf(NMe2)4's Hf bonded to 4 N; its sort is unchecked against measurements", "r²SCAN": -0.04, "RPBE": -0.16, "PBEsol": 0.11}]}, {"quantity": "N 1s binding energy from the Fermi level, in eV", "methods_and_checks": ["Plane-wave PAW DFT in VASP 6.6.1, as the difference of total energies with and without a core hole, corrected on a surface for the hole's periodic images. Each functional takes the same structure, which r²SCAN+rVV10 in our DFT code relaxed, mostly from a learned potential's proposal. Each element's binding energies are tied to one measured line, so the functionals' agreement on their size shows little, and it's their changes between members that test them. The runs have a frozen core, and on our test molecules r²SCAN's 2p shifts of Al, Si, P and S were on average 6 to 7% larger than all-electron PySCF's, by up to 0.6 eV, and some metals' were off by as large a share or more. A small shift whose initial- and final-state parts nearly cancel can be off by a larger one. A member with unlike atoms of an element gives the sort that its note names. Unless the quantity names an element, that atom can be of another element from one member to the next, as the one that binds comes first. Outside metals each face has its own zero, its vacuum level, so a change of binding energy between faces includes that of their potentials, and spectra wouldn't show it as it stands. Members can differ in their site and coverage, and their own records have the known errors."], "members": [{"member": "Ti(NMe2)4", "note": "1s of N in Ti(NMe2)4, bonded to 2 C and Ti, and to Ru of the surface; its sort is unchecked against measurements", "r²SCAN": 398.65, "RPBE": 398.65, "PBEsol": 398.79}, {"member": "Zr(NMe2)4", "note": "1s of N in Zr(NMe2)4, bonded to 2 C and Zr, and to Ru of the surface; its sort is unchecked against measurements", "r²SCAN": 398.61, "RPBE": 398.62, "PBEsol": 398.75}, {"member": "Mo(NMe2)4", "note": "1s of N in Mo(NMe2)4, bonded to 2 C and Mo, and to Ru of the surface; its sort is unchecked against measurements", "r²SCAN": 398.98, "RPBE": 399.0, "PBEsol": 399.15}, {"member": "Sn(NMe2)4", "note": "1s of N in Sn(NMe2)4, bonded to 2 C and Sn, and to Ru of the surface; its own record has a doubt; its sort is unchecked against measurements", "r²SCAN": 397.59, "RPBE": 397.65, "PBEsol": 397.81}, {"member": "Hf(NMe2)4", "note": "1s of N in Hf(NMe2)4, bonded to 2 C and Hf, and to Ru of the surface; its sort is unchecked against measurements", "r²SCAN": 398.69, "RPBE": 398.7, "PBEsol": 398.82}], "agreement": {"margin": 0.1, "all methods": {"on_each_member's_sign": {"agree": 5, "disagree": 0}, "on_each_pair's_order": {"agree": 7, "disagree": 0, "too_close_to_tell": 3}}, "RPBE against r²SCAN": {"on_each_member's_sign": {"agree": 5, "disagree": 0}, "on_each_pair's_order": {"agree": 7, "disagree": 0, "too_close_to_tell": 3}, "mean_difference": 0.02, "mean_absolute_difference_as_percent_of_the_mean_size": 0.0, "mean_absolute_difference_in_changes_between_members_as_percent_of_their_mean_size": 4.5}, "PBEsol against r²SCAN": {"on_each_member's_sign": {"agree": 5, "disagree": 0}, "on_each_pair's_order": {"agree": 7, "disagree": 0, "too_close_to_tell": 3}, "mean_difference": 0.16, "mean_absolute_difference_as_percent_of_the_mean_size": 0.0, "mean_absolute_difference_in_changes_between_members_as_percent_of_their_mean_size": 7.3}}}, {"quantity": "C 1s binding energy from the Fermi level, in eV", "methods_and_checks": ["Plane-wave PAW DFT in VASP 6.6.1, as the difference of total energies with and without a core hole, corrected on a surface for the hole's periodic images. Each functional takes the same structure, which r²SCAN+rVV10 in our DFT code relaxed, mostly from a learned potential's proposal. Each element's binding energies are tied to one measured line, so the functionals' agreement on their size shows little, and it's their changes between members that test them. The runs have a frozen core, and on our test molecules r²SCAN's 2p shifts of Al, Si, P and S were on average 6 to 7% larger than all-electron PySCF's, by up to 0.6 eV, and some metals' were off by as large a share or more. A small shift whose initial- and final-state parts nearly cancel can be off by a larger one. A member with unlike atoms of an element gives the sort that its note names. Unless the quantity names an element, that atom can be of another element from one member to the next, as the one that binds comes first. Outside metals each face has its own zero, its vacuum level, so a change of binding energy between faces includes that of their potentials, and spectra wouldn't show it as it stands. Members can differ in their site and coverage, and their own records have the known errors."], "members": [{"member": "Ti(NMe2)4", "note": "1s of C in Ti(NMe2)4, bonded to 3 H and N; its sort is unchecked against measurements", "r²SCAN": 285.44, "RPBE": 285.36, "PBEsol": 285.31}, {"member": "Zr(NMe2)4", "note": "1s of C in Zr(NMe2)4, bonded to 3 H and N; its sort is unchecked against measurements", "r²SCAN": 285.48, "RPBE": 285.41, "PBEsol": 285.35}, {"member": "Mo(NMe2)4", "note": "1s of C in Mo(NMe2)4, bonded to 3 H and N; its sort is unchecked against measurements", "r²SCAN": 285.53, "RPBE": 285.46, "PBEsol": 285.42}, {"member": "Sn(NMe2)4", "note": "1s of C in Sn(NMe2)4, bonded to 3 H and N; the mean of 4 at 284.76 and 4 at 284.82 in r²SCAN; its own record has a doubt; its sort is unchecked against measurements", "r²SCAN": 284.79, "RPBE": 284.77, "PBEsol": 284.73}, {"member": "Hf(NMe2)4", "note": "1s of C in Hf(NMe2)4, bonded to 3 H and N; its sort is unchecked against measurements", "r²SCAN": 285.51, "RPBE": 285.44, "PBEsol": 285.37}], "agreement": {"margin": 0.1, "all methods": {"on_each_member's_sign": {"agree": 5, "disagree": 0}, "on_each_pair's_order": {"agree": 4, "disagree": 0, "too_close_to_tell": 6}}, "RPBE against r²SCAN": {"on_each_member's_sign": {"agree": 5, "disagree": 0}, "on_each_pair's_order": {"agree": 4, "disagree": 0, "too_close_to_tell": 6}, "mean_difference": -0.062, "mean_absolute_difference_as_percent_of_the_mean_size": 0.0, "mean_absolute_difference_in_changes_between_members_as_percent_of_their_mean_size": 7.7}, "PBEsol against r²SCAN": {"on_each_member's_sign": {"agree": 5, "disagree": 0}, "on_each_pair's_order": {"agree": 4, "disagree": 0, "too_close_to_tell": 6}, "mean_difference": -0.114, "mean_absolute_difference_as_percent_of_the_mean_size": 0.0, "mean_absolute_difference_in_changes_between_members_as_percent_of_their_mean_size": 11.6}}}, {"quantity": "shift from the substrate's own line, of a surface atom that the species has changed, in eV", "methods_and_checks": ["Plane-wave PAW DFT in VASP 6.6.1, as the difference of total energies with and without a core hole, corrected on a surface for the hole's periodic images. Each functional takes the same structure, which r²SCAN+rVV10 in our DFT code relaxed, mostly from a learned potential's proposal. Each element's binding energies are tied to one measured line, so the functionals' agreement on their size shows little, and it's their changes between members that test them. The runs have a frozen core, and on our test molecules r²SCAN's 2p shifts of Al, Si, P and S were on average 6 to 7% larger than all-electron PySCF's, by up to 0.6 eV, and some metals' were off by as large a share or more. A small shift whose initial- and final-state parts nearly cancel can be off by a larger one. A member with unlike atoms of an element gives the sort that its note names. Unless the quantity names an element, that atom can be of another element from one member to the next, as the one that binds comes first. Outside metals each face has its own zero, its vacuum level, so a change of binding energy between faces includes that of their potentials, and spectra wouldn't show it as it stands. Members can differ in their site and coverage, and their own records have the known errors."], "members": [{"member": "Ti(NMe2)4", "note": "3d5/2 of surface Ru bonded to 9 Ru, and to N and Ti of the species; its sort is unchecked against measurements", "r²SCAN": -0.19, "RPBE": -0.18, "PBEsol": -0.17}, {"member": "Zr(NMe2)4", "note": "3d5/2 of surface Ru bonded to 9 Ru, and to N of the species; its sort is unchecked against measurements", "r²SCAN": -0.21, "RPBE": -0.2, "PBEsol": -0.18}, {"member": "Mo(NMe2)4", "note": "3d5/2 of surface Ru bonded to 9 Ru, and to N and Mo of the species; its sort is unchecked against measurements", "r²SCAN": -0.01, "RPBE": -0.02, "PBEsol": -0.01}, {"member": "Sn(NMe2)4", "note": "3d5/2 of surface Ru bonded to 9 Ru, and to N of the species; its own record has a doubt; its sort is unchecked against measurements", "r²SCAN": -0.14, "RPBE": -0.13, "PBEsol": -0.11}, {"member": "Hf(NMe2)4", "note": "3d5/2 of surface Ru bonded to 9 Ru, and to N of the species; its sort is unchecked against measurements", "r²SCAN": -0.21, "RPBE": -0.21, "PBEsol": -0.18}], "agreement": {"margin": 0.1, "all methods": {"on_each_member's_sign": {"agree": 4, "disagree": 0, "too_close_to_tell": 1}, "on_each_pair's_order": {"agree": 3, "disagree": 0, "too_close_to_tell": 7}}, "RPBE against r²SCAN": {"on_each_member's_sign": {"agree": 4, "disagree": 0, "too_close_to_tell": 1}, "on_each_pair's_order": {"agree": 4, "disagree": 0, "too_close_to_tell": 6}, "mean_difference": 0.004, "mean_absolute_difference_as_percent_of_the_mean_size": 5.3, "mean_absolute_difference_in_changes_between_members_as_percent_of_their_mean_size": null}, "PBEsol against r²SCAN": {"on_each_member's_sign": {"agree": 4, "disagree": 0, "too_close_to_tell": 1}, "on_each_pair's_order": {"agree": 3, "disagree": 0, "too_close_to_tell": 7}, "mean_difference": 0.022, "mean_absolute_difference_as_percent_of_the_mean_size": 14.5, "mean_absolute_difference_in_changes_between_members_as_percent_of_their_mean_size": null}}}]}